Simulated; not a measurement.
{"formula": "K2ScUSe4", "space_group": "P2/m", "property": "magnetic ground state among collinear orders", "method": {"name": "r²SCAN+rVV10", "program": "dft", "known_error": "On compounds of Ce, Yb and the actinides in our tests, it told rightly whether a magnet has a net moment or is an antiferromagnet in 29 of 41, and gave moments to 30 of 43 that have no magnetic order. Its competing phases and elements may have used any of our builds. Put on one zero, their energies agreed within 0.13 meV per atom in nine of ten, but about one magnetic run in fifty ended in another state."}, "notes": ["The moments are spins alone, and a site's is that within a sphere whose radius is about 0.4 of its atom's shortest bond.", "The values with spin–orbit coupling rest on a further run, with no atom moved and the spins started along c. All the others leave it out. A small change in an actinide's spin doesn't show that the coupling matters little.", "A partly filled 5f shell has several states in r²SCAN, and a calculation can end in one that is up to 0.1 eV per atom above the lowest, with another gap and another ranking of the magnetic orders.", "The moments on uranium are the spins alone, without the orbital moment, which opposes the spin and is usually as large or larger. The real moments on uranium, and their order, may be quite different, or they may vanish.", "r²SCAN puts the filled 5f levels of uranium too high and the empty ones too low, which can close a gap.", "r²SCAN+rVV10 can give a metal moments that are too large, or that the real one lacks, and can choose the wrong order."], "caution": "Some of these results are doubtful; see the notes after them.", "structure": {"cell": {"a": 7.166, "b": 4.147, "c": 7.914, "beta": 107.52}, "sites": [["K", "1a", 0, 0, 0], ["K", "1e", 0.5, 0.5, 0], ["Sc", "1f", 0, 0.5, 0.5], ["U", "1g", 0.5, 0, 0.5], ["Se", "2m", 0.2191, 0, 0.7008], ["Se", "2n", 0.2469, 0.5, 0.2912]], "relaxed_in": "r²SCAN+rVV10", "starting_structure": "a calculated one from the Alexandria database"}, "values": {"magnetic_order": "antiferromagnetic", "kind_of_order_is_decided_in_this_method": false, "net_moment_μB_per_formula_unit": 0.0, "site_moments_μB": {"Sc": [0.09, -0.09], "U": [2.59, -2.59]}, "with_spin_orbit": {"sizes_of_spin_moments_μB": {"U": 2.41}}, "without_it_on_the_same_k_points": {"sizes_of_spin_moments_μB": {"U": 2.56}}, "list_of_orders": [{"order": "the ground state's order (spins opposed in none of the U–U pairs at 4.15 Å, none at 7.17 Å and half at 7.91 Å)", "energy_meV_per_magnetic_atom": -7.8}, {"order": "spins opposed in none of the U–U pairs at 4.15 Å, none at 7.17 Å and all at 7.91 Å", "energy_meV_per_magnetic_atom": -7.7}, {"order": "spins opposed in none of the U–U pairs at 4.15 Å, all at 7.17 Å and none at 7.91 Å", "energy_meV_per_magnetic_atom": -2.4}, {"order": "spins opposed in none of the U–U pairs at 4.15 Å, all at 7.17 Å and all at 7.91 Å", "energy_meV_per_magnetic_atom": -2.0}, {"order": "parallel spins", "energy_meV_per_magnetic_atom": 0}, {"order": "spins opposed in all of the U–U pairs at 4.15 Å, none at 7.17 Å and none at 7.91 Å", "energy_meV_per_magnetic_atom": 19.9}]}, "ground_state": {"method": "r²SCAN+rVV10", "program": "dft", "energy_above_hull_meV_per_atom": 20}, "notes_on_the_results": {"notes": ["By their coarse meshes of k-points, the list's energies can be several meV off.", "The magnetic order is undecided, since the lowest states are too close to rank with confidence. One of them has a net moment of 3.0 μB per formula unit, and the values are for another. Spins are parallel out to 7.17 Å, and opposed in half of the U–U pairs at 7.91 Å and in none at 8.28 Å. The spins form (001) layers 7.5 Å apart, two up and two down.", "This is the lowest state found from 11 collinear starts. The list's distances and energies, per U, are from rougher runs with fewer k-points, on the structure relaxed from parallel spins. With the full k-points, and relaxed only where that promised a gain, this state lies 0.8 meV per U below parallel spins. Relaxing this order promised next to no gain, so its structure is the one to which the parallel start relaxed. The list leaves out further states, from +12.4 up.", "The ground state's bands, in r²SCAN+rVV10, touch or overlap only slightly, and that functional can close a real gap.", "Spin–orbit coupling takes the ground state's density of states at the Fermi level from 0.07 to 0.09 per eV per atom."]}}